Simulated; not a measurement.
{"fragment": "Ni(CH3CH(CH3)NCHCHNC(CH3)CH3)", "formula": "NiC8H15N2", "face": "Ni(111)", "about": "Part of a network of reactions for the thermal atomic layer deposition of Ni on itself. The slab was cut from the crystal at rev-vdW-DF2's lattice (a = 3.497 Å), and is 6.1 Å thick, with its lowest 50% of atoms held. It's a magnet in rev-vdW-DF2, with up to 0.7 μB on an atom, and the learned potentials that proposed its structures take no spin. In rev-vdW-DF2's tests of this slab with Cl, CO and an adatom, a finer k-mesh than the energies' moved an energy of adsorption by up to 0.01 eV (0.8%), a wider cell (where the site was the same) by 0.007 eV (0.4%), and more held layers by 0.01 eV (0.6%), where the percentages are of those energies' mean size. r²SCAN+rVV10 makes the clean slab a stronger magnet than rev-vdW-DF2 does (0.81 μB an atom against 0.65), and can stand apart on it: counted from CH₄ and H₂, it puts a C atom 0.48 eV higher, against at most 0.13 on the pure metals without spin.", "method": "Plane-wave PAW DFT. rev-vdW-DF2 made the structures and vibrations, from starts that learned potentials proposed, and r²SCAN+rVV10, optB88-vdW and RPBE are single points on those structures. optB88-vdW is close kin to rev-vdW-DF2, so their agreement shows little, and RPBE has no dispersion, so it binds large fragments too weakly. A star marks what is adsorbed. Each fragment is alone in its cell on a clean face, where a film that grows is crowded and rough. Energies are electronic, with no zero-point energy unless they say so. The slab is Ni100, with its lowest 50 atoms held, in a cell of 1.32 nm² by 25 Å, with a dipole correction. Its k-mesh is 2×2 shifted for structures and 2×2 shifted for energies, which are extrapolated from a Gaussian smearing of 0.2 eV. Each energy had a search for lower electronic states. rev-vdW-DF2's also tested for a magnet, and the other methods have spin only where it found one. Free molecules and solids were relaxed in rev-vdW-DF2 too, in cells and meshes of their own, and each method has one cutoff for them and the slab. Atoms count as bonded within 1.22 times the sum of their covalent radii plus 0.1 Å, and hollows of different stacking aren't told apart. Wavenumbers are with the slab held still, so by the reduced mass the stretch of a bond to one of its atoms is too low, by up to about half where that atom is much the lighter.", "search": "The learned potential PET-MAD relaxed 112 starts, which were made by docking it at random sites. It then tried 96 changes to the lowest. Another learned potential relaxed 144 more starts. DFT relaxed 4 of the proposed structures.", "known_errors": ["Against 9 binding energies of H, O and small molecules on Ru, Rh and Ir, derived from measurements, the mean absolute error was 0.33 eV (29% of the mean size) in rev-vdW-DF2, 0.49 (43%) in r²SCAN+rVV10, 0.33 (29%) in optB88-vdW and 0.29 (25%) in RPBE. In rev-vdW-DF2, all of them were too strong. RPBE's error is mostly that of NH₃ and two alkanes, which it binds too weakly or not at all. In rev-vdW-DF2, 7 differences between them of over 0.2 eV (0.61 on average) were 25% off, and 100% had the right sign. So rev-vdW-DF2 missed our pass mark (0.2 eV and 25%, with differences under 50% off and 85% right in sign). Trends between faces are barely tested. No measured case had a halogen, a precursor or a large ligand, or was on Mo or a compound.", "In all 26 whole reactions that were checked against tabulated enthalpies (of metal halides, carbonyls and RuO₄), all four methods put the way from the gaseous precursor to the film too far uphill, by a mean 1.6 to 1.9 eV a molecule (47% to 57% of the mean size). Their spread doesn't show this error, and how it's shared among the steps is unknown.", "A random 75 early fragments were searched again, about three times as hard and from another seed. In rev-vdW-DF2 that found a state over 0.1 eV lower (3% of a mean formation energy) in 6 of them, by at most 0.8 eV. The larger ones among them had had about 50 to 65 starts on PET-MAD, where later ones have 112."], "first_starts_that_became_something_else_on_PET-MAD": {"Ni(CH3CH(CH3)NCCHNC(CH3)CH3)* + H*": 6, "Ni(CH3CH(CH3)NCHCNC(CH3)CH3)* + H*": 2, "NiH(CH3CH(CH3)NCCHNC(CH3)CH3)*": 2, "NiH(CH3CH(CH3)NCHCNC(CH3)CH3)*": 2, "others": 2}, "formation_energy_eV": {"reaction": "Ni(solid) + 8 CH4(g) + 2 NH3(g) → Ni(CH3CH(CH3)NCHCHNC(CH3)CH3)* + 11.5 H2(g)", "rev-vdW-DF2": 6.92, "r²SCAN+rVV10": 7.63, "optB88-vdW": 6.73, "RPBE": 10.5, "range": "3.77 eV, 47% of their mean size (0.90 eV without RPBE)", "signs": "agree"}, "in_rev-vdW-DF2": {"bonded": "Ni to 3 Ni; C to 1 Ni (×2); N to 1 Ni", "bonds_to_the_slab_Å": {"Ni1–Ni(s)": [2.26, 2.43, 2.55], "C12–Ni(s)": [2.04], "C14–Ni(s)": [2.1], "N16–Ni(s)": [1.92]}, "own_bonds_Å": {"C2–C6": 1.5, "C6–C7": 1.49, "Ni1–N11": 1.98, "C6–N11": 1.3, "N11–C12": 1.43, "C12–C14": 1.44, "Ni1–N16": 1.94, "C14–N16": 1.42, "N16–C17": 1.49, "C17–C19": 1.53, "C17–C23": 1.52}, "bader_charge_e": 0.0, "bader_charges_e": {"Ni1": 0.44, "C2": -0.01, "C6": 0.61, "C7": 0.01, "N11": -1.15, "C12": 0.23, "C14": 0.22, "N16": -0.97, "C17": 0.32, "C19": 0.02, "C23": 0.01}, "work_function_eV": {"clean": 5.34, "with_it": 3.92}, "d_band_centre_of_the_bonded_atoms_when_clean_eV": -1.46, "moment_of_the_cell_μB": {"clean": 64.57, "with_it": 64.08}, "largest_move_of_a_slab_atom_Å": 0.23, "wavenumbers_cm-1": "54 61 73 77 83 103 110 127 136 153 179 192 206 213 233 247 270 276 372 375 391 426 433 486 521 543 589 667 752 809 824 859 894 898 904 932 952 984 1041 1048 1073 1091 1106 1131 1149 1249 1270 1291 1303 1336 1337 1344 1359 1361 1389 1399 1409 1412 1416 1429 1439 1446 1564 2828 2831 2847 2883 2931 2940 2949 2959 2961 3003 3009 3016 3022 3038 3051", "poses_and_their_eV_above_it_on_the_structures_mesh": [["Ni to 3 Ni; C to 1 Ni (×2); N to 1 Ni", 0.0], ["Ni to 3 Ni; C to 1 Ni (×2); N to 1 Ni", 0.02], ["Ni to 3 Ni; C to 1 Ni (×3); N to 1 Ni (×2)", 0.12], ["Ni to 4 Ni; C to 1 Ni (×2); N to 1 Ni", 0.19]], "structure_Å": "Ni1 0.00 0.00 1.88; C2 -4.05 0.45 3.47; H3 -4.20 -0.40 4.15; H4 -4.53 1.33 3.91; H5 -4.57 0.21 2.52; C6 -2.60 0.71 3.21; C7 -2.04 2.05 3.55; H8 -0.96 2.10 3.39; H9 -2.52 2.82 2.91; H10 -2.28 2.32 4.60; N11 -1.82 -0.16 2.63; C12 -2.30 -1.44 2.23; H13 -3.26 -1.79 2.61; C14 -1.25 -2.40 1.99; H15 -1.43 -3.46 2.27; N16 0.08 -1.93 2.04; C17 0.95 -2.65 3.02; H18 1.05 -3.70 2.67; C19 0.30 -2.63 4.41; H20 0.95 -3.16 5.12; H21 -0.68 -3.12 4.41; H22 0.17 -1.59 4.75; C23 2.33 -2.01 3.08; H24 2.26 -0.94 3.35; H25 2.95 -2.53 3.83; H26 2.86 -2.08 2.11; Ni(s) -1.01 0.39 -0.11; Ni(s) 0.35 -1.84 0.14; Ni(s) 1.53 0.35 0.03; Ni(s) -2.22 -1.80 0.22"}, "run_times": ["a search for a fragment's poses with the learned potential PET-MAD (126 atoms): 1,246 s on 16 vCPUs (AMD EPYC).", "relaxations with a learned potential, and not DFT (126 atoms): 27 s on one shared H100.", "rev-vdW-DF2 relaxation of a slab, 5 runs (100 to 126 atoms): 535 to 2,076 s each on 16 vCPUs (AMD EPYC, Intel Xeon).", "rev-vdW-DF2 single point on a slab, with a search for lower electronic states, 3 runs (100 to 126 atoms): 339 to 577 s each on 16 vCPUs (AMD EPYC, Intel Xeon).", "r²SCAN+rVV10 single point on a slab, with a search for lower electronic states, 2 runs (100 to 126 atoms): 732 to 1,111 s each on 16 vCPUs (AMD EPYC, Intel Xeon).", "optB88-vdW single point on a slab, with a search for lower electronic states, 2 runs (100 to 126 atoms): 526 to 652 s each on 16 vCPUs (Intel Xeon).", "RPBE single point on a slab, with a search for lower electronic states, 2 runs (100 to 126 atoms): 389 to 477 s each on 16 vCPUs (Intel Xeon).", "rev-vdW-DF2 force constants of an adsorbate by finite differences in the DFT code, 5 runs (126 atoms): 1,492 to 3,642 s each on 16 vCPUs (AMD EPYC, Intel Xeon)."]}